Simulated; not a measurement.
{"formula": "C3H10CdCl3N", "space_group": "Pnma", "property": "effective masses", "method": {"name": "r²SCAN+rVV10 without spin–orbit coupling or phonons, as the bare bands' conductivity masses, averaged over each edge's carriers at 300 K", "program": "The DFT code and BoltzTraP2 26.3.1", "known_error": "We have no test on bands as narrow as its holes', whose masses depend strongly on the functional, and whose real carriers often hop as small polarons, while in our tests the electrons' masses of 12 semiconductors were 8% off HSE06's."}, "notes": ["A carrier's mass is the harmonic mean over directions.", "The distance to the next band is the least at one k-point, among the states within 0.1 eV of the edge.", "A density-of-states mass gives the effective density of states at 300 K, and can lie under the conductivity mass where a band isn't parabolic.", "The remaining notes are on the crystal's structure and ground state.", "The gap in r²SCAN+rVV10 is typically 20 to 30% too narrow, by our tests."], "caution": "Some of these results are doubtful; see the notes after them.", "structure": {"cell": {"a": 14.145, "b": 6.646, "c": 8.806}, "sites": [["N", "4c", 0.1964, 0.25, 0.4792], ["H", "4c", 0.1643, 0.25, 0.2463], ["H", "4c", 0.2572, 0.25, 0.5451], ["H", "8d", 0.0808, 0.0583, 0.4423], ["H", "8d", 0.1204, 0.0734, 0.6352], ["H", "8d", 0.1875, 0.5644, 0.4974], ["H", "8d", 0.2307, 0.6158, 0.7982], ["Cd", "4a", 0, 0, 0], ["C", "4c", 0.227, 0.25, 0.3177], ["C", "8d", 0.142, 0.0651, 0.5169], ["Cl", "4c", 0.1385, 0.25, 0.9221], ["Cl", "4c", 0.3912, 0.25, 0.6617], ["Cl", "4c", 0.472, 0.25, 0.2762]], "relaxed_in": "r²SCAN+rVV10", "starting_structure": "a calculated one from the Materials Project"}, "values": {"electron_mass_mₑ": 0.86, "electron_masses_by_direction_mₑ": {"along b": 0.69, "along a": 0.9, "along c": 1.1}, "electron_density_of_states_mass_mₑ": 0.84, "effective_density_of_conduction_states_at_300_K_per_cm3": 1.9e+19, "conduction_bottom_at": "Γ", "distance_to_the_next_conduction_band_eV": 0.22, "hole_mass_mₑ": 6.8, "hole_masses_by_direction_mₑ": {"along b": 5.0, "along a": 6.5, "along c": 12}, "hole_density_of_states_mass_mₑ": 5.2, "effective_density_of_valence_states_at_300_K_per_cm3": 2.9e+20, "valence_top_at": "Γ", "distance_to_the_next_valence_band_eV": 0.0}, "ground_state": {"method": "r²SCAN+rVV10", "program": "dft", "energy_above_hull_meV_per_atom": 73, "magnetic_order": "none"}, "notes_on_the_results": {"notes": ["A check of the slopes at some points suggests that the interpolation makes the holes about 8% too heavy."]}, "run_times": {"this_property": ["r²SCAN+rVV10 single point with band energies, 6 runs (72 atoms, 12 k-points): from 21 s (bands at 24 k-points) to 2.0 min (bands at 126 k-points) on 16 vCPUs, summing to 7.1 min.", "BoltzTraP2, band interpolation and Boltzmann transport (72 atoms, 18 bands, 262 irreducible k-points): 11 s on 4 vCPUs (AMD EPYC).", "Together these used 1.9 vCPU-hours."]}}